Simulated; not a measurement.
{"formula": "Nb3Ru", "space_group": "P4/mmm", "property": "plasma frequency and Fermi velocity", "method": {"name": "r²SCAN", "program": "The DFT code and BoltzTraP2 26.3.1", "known_error": "In our tests on 28 metals, its plasma frequencies missed the measured ones by 13% in the median and were mostly too high, most of all in the magnets Fe and FeSn, at 1.7 and 2.6 times the measured."}, "notes": ["BoltzTraP2 interpolated the bands from 273 irreducible k-points. The sums over the Fermi surface are at 300 K, without spin–orbit coupling. The plasma frequency is Drude's, unscreened. All electrons are taken to have one mean free path λ, which isn't calculated. Correlations that make electrons heavier are left out."], "values": {"plasma_frequency_eV": 5.88, "rms_fermi_velocity_1e5_m_per_s": 6.87, "resistivity_times_mean_free_path_1e-16_ohm_m2": 10.4, "lowest_plasma_frequency_eV": 5.65, "highest_plasma_frequency_eV": 5.99, "resistivity_times_mean_free_path_along_best_axis_1e-16_ohm_m2": 9.9, "resistivity_times_mean_free_path_along_worst_axis_1e-16_ohm_m2": 11.6}, "structure": {"cell": {"a": 4.558, "c": 3.216}, "sites": [["Nb", "1a", 0, 0, 0], ["Nb", "2e", 0, 0.5, 0.5], ["Ru", "1c", 0.5, 0.5, 0]], "relaxed_in": "r²SCAN", "starting_structure": "a calculated one from the Open Quantum Materials Database"}, "ground_state": {"method": "r²SCAN", "program": "dft", "energy_above_hull_meV_per_atom": 0, "magnetic_order": "none"}, "notes_on_the_results": {"notes": ["The plasma frequency is 5.99 eV in the ab plane and 5.65 along c, with a root mean square of 5.88.", "The resistivity times λ is 9.90 × 10⁻¹⁶ Ω m² in the ab plane and 11.6 along c, with a harmonic mean of 10.4."]}, "run_times": {"this_property": ["r²SCAN single point with band energies, 3 runs (4 atoms, 648 k-points): from 7 s (bands at 110 k-points) to 9 s (bands at 273 k-points) on 4 vCPUs (AMD EPYC), summing to 23 s.", "BoltzTraP2, band interpolation and Boltzmann transport, 2 runs (4 atoms, 6 bands): 10 s (110 irreducible k-points) and 11 s (273 irreducible k-points) on 4 vCPUs (AMD EPYC).", "Together these used 2.9 vCPU-minutes."]}}